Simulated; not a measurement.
{"formula": "Sr3(BO3)P", "space_group": "P6_3/mmc", "property": "point defect", "of": {"defect": "B vacancy"}, "method": {"name": "r²SCAN supercell at one k-point, searched from several starting structures in PBEsol, corrected for its size, and set against HSE06's band edges", "program": "VASP 6.6.1, with our DFT code for the band edges and the permittivity, and pydefect 0.10.1 for the correction", "known_error": "This sort of defect wasn't checked systematically, but donors' levels deeper than 0.1 eV were 0.4 eV from measured ones on average, and anion vacancies' 0.6 eV; formation energies were 0.5 eV off for Schottky and Frenkel pairs, nearly all in halides, and a like calculation of neutral oxygen vacancies was 0.8 eV off."}, "notes": ["Charges from +1 to −3 were calculated, in a supercell of 64 atoms whose images lie 10.5 Å apart. There, at one mean-value k-point, away from Γ, VASP relaxed 29 defect structures with PBEsol, and then, with r²SCAN, the best at each charge that the defect held. A relaxation stops, often at its first step in the second functional, once it is predicted to gain under 4 meV more in the first or 8 meV in the second, and that gain is counted. One that runs out of steps may have up to 50 meV left. The size correction (after Kumagai and Oba) uses a static permittivity of 10.5 to 12.6 by axis.", "Aligned by the mean electrostatic potential, HSE06's valence-band top lies 0.37 eV below r²SCAN's, and its conduction-band bottom 0.03 eV below r²SCAN's, whose gap is 2.57 eV with the supercell's settings. Unless it is said below, a deep level stays put while those edges move, so its depth changes by that edge's shift.", "At a charge of −1 or above, the vacancy's holes can bond the anions around it in many ways. So further starting structures brought those anions together, or moved one towards the empty site. The most promising new structures, if any, were also relaxed in r²SCAN, and count where it finds them clearly lower. A still lower one isn't ruled out.", "O₂ is taken as no richer than at 1000 K and 1 bar, and all else is at 0 K.", "The remaining notes are on the crystal's structure and ground state.", "The gap in r²SCAN is typically 20 to 30% too narrow, by our tests."], "caution": "Some of these results are doubtful; see the notes after them.", "structure": {"cell": {"a": 5.262, "c": 12.742}, "sites": [["Sr", "2b", 0, 0, 0.25], ["Sr", "4f", "1/3", "2/3", 0.6009], ["B", "2c", "1/3", "2/3", 0.25], ["P", "2a", 0, 0, 0], ["O", "6h", 0.4845, 0.969, 0.25]], "relaxed_in": "r²SCAN", "starting_structure": "a measured one from the Crystallography Open Database"}, "values": {"host_band_gap_eV": 2.91, "stable_charges": [1, -1, -2, -3], "further_charges_may_be_stable": true, "transition_levels": [{"charges": "+1/-1", "above_valence_band_eV": 0.24, "below_conduction_band_eV": 2.67}, {"charges": "-1/-2", "above_valence_band_eV": 1.13, "below_conduction_band_eV": 1.78}, {"charges": "-2/-3", "above_valence_band_eV": 1.62, "below_conduction_band_eV": 1.29}], "formation_energy_with_fermi_level_at_valence_band_top_eV": {"+1": 7.94, "0": 8.23, "-1": 8.42, "-2": 9.55, "-3": 11.16}, "formation_energy_with_fermi_level_in_mid_gap_eV": 6.64, "growth_for_these_energies": {"favours_the_defect": "most", "chemical_potentials_from_elements_at_0_K_eV": {"B": -1.85}, "in_equilibrium_with": ["solid SrO from the Materials Project", "solid SrP from the Materials Project", "solid Sr₃(PO₄)₂ from the Materials Project"]}, "opposite_growth": {"chemical_potentials_from_elements_at_0_K_eV": {"B": -0.3}, "in_equilibrium_with": ["solid SrB₆ from the Materials Project", "solid Sr₃(BO₃)₂ from the Materials Project", "solid BP from the Materials Project"], "adds_to_formation_energy_eV": 1.55}, "unpaired_electrons": {"+1": 0, "-1": 2, "-2": 1, "-3": 0}, "capture_of_a_carrier": {"charge_before": -3, "captures": "hole", "zero_phonon_line_eV": 1.62, "relaxation_energy_eV": 0.71, "mean_phonon_energy_meV": 37, "huang_rhys_factor": 19.2, "classical_barrier_to_nonradiative_capture_eV": 0.29, "emission_peak_if_radiative_eV": 0.91, "emission_width_at_300_K_eV": 0.49}}, "ground_state": {"method": "r²SCAN", "program": "our DFT code", "energy_above_hull_meV_per_atom": 0, "magnetic_order": "none"}, "notes_on_the_results": {"notes": ["The level (+1/−1) takes more than one electron at once, but there the charge 0 lies 0.05 eV higher, so near that a negative U isn't shown.", "At a charge of −3, its 3 nearest O (at first 1.38 Å away) move about 0.3 Å outwards. At a charge of −2, with one unpaired electron and 59% of the atoms' spin on one O, its 3 nearest O (at first 1.38 Å away) move about 0.2 Å outwards. At a charge of −1, with two unpaired electrons and 91% of the atoms' spin on three O, its 3 nearest O (at first 1.38 Å away) move about 0.1 Å outwards. At a charge of +1, one O atom nearby moves 1.2 Å, into the empty site, and then has 2 O at 1.44 Å.", "At a charge of −3 the defect can capture a hole from the valence-band top, which frees 1.62 eV. The atoms then move, by 2.3 amu^½ Å in mass-weighted distance, and give 0.71 eV to phonons, so the emission peaks at 0.91 eV. Of that relaxation, 0.32 eV is the correction for the cell's size, mostly for the ions' polarisation beyond it. The motion and its forces are only those within the cell. By the forces that set off that motion, the phonons' mean energy is 37 meV, and so the Huang–Rhys factor is 19. That makes the band 0.38 eV wide at half its height in the cold, and 0.49 eV at 300 K. The two states' parabolas cross 0.29 eV up, which is the classical barrier to capture without light. Any error in HSE06's gap passes into these energies. Stiff modes rule the phonons' mean energy, so the Huang–Rhys factor is a lower bound. The hole is taken from its band's edge, though by this method it first traps itself in this crystal, by 0.20 eV, which would lower the zero-phonon line by as much. In our tests in GaN, this method's emission peaks were 0.15 to 0.9 eV too low.", "With the Fermi level at the valence-band top, P on B's site and a distant vacancy of P together cost 7.3 eV less, so there this vacancy may turn into such a pair.", "The size correction reaches 1.7 eV, so the energy at a charge of −3 is less sure. Each charge's spin was chosen at a k-point that splits degenerate levels, and in PBEsol unless another came close there, so a higher one may be the true one. Only the nearest neighbours are listed, so longer bonds may be left out. HSE06 often makes so wide a gap too narrow, by a few tenths of an eV or, in the widest, by over 2 eV, so levels may lie further from one edge or both than is given, and one just inside the true gap may be missed. The edges' error also passes into the formation energies of charged states, and of those with a shallow or localised carrier."]}, "run_times": {"this_property": ["Our DFT code, r²SCAN single point (16 atoms, 50 k-points): 11 s on 4 vCPUs (AMD EPYC).", "Our DFT code, HSE06 single point with band energies (16 atoms, 50 k-points, bands at 2 k-points): 55 s on 16 vCPUs (AMD EPYC).", "Our DFT code, r²SCAN single point with band energies (16 atoms, 108 k-points, bands at 4 k-points): 12 s on 4 vCPUs (AMD EPYC).", "Our DFT code, r²SCAN DFPT Γ-point phonons, permittivity and Born charges with their ground state (16 atoms, 75 k-points, further k-points of its own for the field's response): 39 s on 16 vCPUs (AMD EPYC).", "pydefect, finite-size charge corrections, 32 runs: 2 to 4 s each on 4 vCPUs (AMD EPYC), summing to 71 s.", "Its runs, timed or not, include those on the perfect crystal, and any on an element, but not those behind its hull of competing phases."]}}